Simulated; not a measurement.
{"formula": "MgGa4O7", "space_group": "C2/c", "property": "point defect", "of": {"defect": "N on O's site", "site": ["O", "8f", 0.1994, 0.4364, 0.0553]}, "method": {"name": "HSE06 supercell at one k-point, with the atoms held where r²SCAN left them after a search in PBEsol, and corrected for its size", "program": "VASP 6.6.1, with our DFT code for the band gap and the permittivities, and pydefect 0.10.1 for the correction"}, "notes": ["Only the nearest neighbours are listed, so longer bonds may be left out.", "The remaining notes are on the crystal's structure and ground state.", "The gap in r²SCAN is typically 20 to 30% too narrow, by our tests."], "caution": "Some of these results are doubtful; see the notes after them.", "structure": {"cell": {"a": 12.581, "b": 8.856, "c": 5.471, "beta": 104.97}, "sites": [["Mg", "4e", 0, 0.2194, 0.25], ["Ga", "8f", 0.1212, 0.4359, 0.7133], ["Ga", "8f", 0.1465, 0.0836, 0.8319], ["O", "4e", 0, 0.4541, 0.25], ["O", "8f", 0.1014, 0.2414, 0.6141], ["O", "8f", 0.1053, 0.0849, 0.1302], ["O", "8f", 0.1994, 0.4364, 0.0553]], "relaxed_in": "r²SCAN", "starting_structure": "a guess, made by putting other elements into another crystal's structure, and relaxing or resizing it with learned potentials"}, "values": {"host_band_gap_eV": 4.5, "stable_charges": [0, -1], "further_charges_may_be_stable": true, "transition_levels": [{"charges": "0/-1", "above_valence_band_eV": 2.28, "below_conduction_band_eV": 2.22}]}, "ground_state": {"method": "r²SCAN", "program": "our DFT code", "energy_above_hull_meV_per_atom": 41, "magnetic_order": "none"}, "notes_on_the_results": {"notes": ["Charges from +1 to −1 were calculated, in a supercell of 96 atoms whose images lie 10.4 Å apart. There, at one mean-value k-point, away from Γ, VASP relaxed eleven defect structures with PBEsol, and then, with r²SCAN, the best at each charge that the defect held. A relaxation stops, often at its first step in the second functional, once it is predicted to gain under 4 meV more in the first or 8 meV in the second, and that gain is counted. One that runs out of steps may have up to 50 meV left. The size correction (after Kumagai and Oba) uses a static permittivity of 6 to 26 by axis. Of three sites it is on the one that is lowest at a charge of −1, by 0.35 and 0.87 eV in PBEsol. Its other charges were started only there, and on another site its levels may differ. Of the four sites that O has, only three were calculated.", "VASP then ran HSE06 on three of the defect's structures and on the perfect cell, with the atoms held. Those are the states that were stable in r²SCAN or might become so, and the hybrid hasn't tested any other charge. The valence-band top is the perfect cell's highest level, moved by r²SCAN's step from its k-point to the true top, and the gap of 4.5 eV is HSE06's by our DFT code.", "The study in r²SCAN has these doubts. At a charge of +1, but for the move of the valence-band top to HSE06's, holes are bound hardly more deeply than in the perfect crystal, if at all, and may lie on the host. So that charge isn't counted. Whether a charge more positive than 0 is stable isn't known, since that turns on an energy that this method can't give. The hybrid ran only on its structures, so a level beside a charge of +1 isn't settled here either.", "As the Fermi level rises through the gap, the defect's charge goes from 0 to −1. (0/−1) lies 2.28 eV above the valence-band top and 2.22 eV below the conduction-band bottom. No positive state was found to be stable in the gap.", "Counting from the valence-band top, the study from r²SCAN's energies, in the same gap, has (+1/0) at 0.09 eV; (0/−1) at 2.23 eV. Not all of that study's levels are settled.", "At a charge of −1, it has 3 Ga at 1.85 Å, where O had 3 Ga at 1.85 to 1.88 Å, and lies 0.3 Å off the site. At a charge of 0, with one unpaired electron and 85% of the atoms' spin on one N, it has 3 Ga at 1.89 to 1.92 Å, where O had 3 Ga at 1.85 to 1.88 Å.", "HSE06 often makes so wide a gap too narrow, by a few tenths of an eV or, in the widest, by over 2 eV, so levels may lie further from one edge or both than is given, and one just inside the true gap may be missed."], "on_the_method": {"known_error": "Only two deep acceptors' levels were checked, which were 0.06 and 0.13 eV deeper than measured."}}, "run_times": {"this_property": ["Our DFT code, r²SCAN single point (24 atoms, 36 k-points): 10 s on 4 vCPUs (Intel Xeon).", "Our DFT code, HSE06 single point with band energies (24 atoms, 30 k-points, bands at 2 k-points): 93 s on 16 vCPUs (Intel Xeon).", "Our DFT code, r²SCAN single point with band energies (24 atoms, 64 k-points, bands at 4 k-points): 21 s on 4 vCPUs (Intel Xeon).", "Our DFT code, r²SCAN DFPT Γ-point phonons, permittivity and Born charges with their ground state (24 atoms, 36 k-points, further k-points of its own for the field's response): 65 s on 16 vCPUs (AMD EPYC).", "pydefect, finite-size charge corrections, 12 runs: 2 to 4 s each on 4 vCPUs (AMD EPYC), summing to 32 s.", "Its runs, timed or not, include those on the perfect crystal, and the semilocal search for the defect's structures."]}}